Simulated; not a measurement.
{"formula": "Cs3AlO3", "space_group": "P2_1/c", "property": "refractive index and optical absorption", "method": {"name": "r²SCAN by independent particles, moved to HSE06's gap, without excitons, local fields, phonons or spin–orbit coupling", "program": "our DFT code", "known_error": "In our tests on 54 crystals with direct gaps over 1.2 eV, it missed the refractive index measured below the gap by 3% on average, while Abbe numbers were about a quarter too high, and absorption near the edge was often only half the measured."}, "notes": ["The onsets share the error of HSE06's gap. In our tests on 150 semiconductors to which it gave 1 to 4 eV, HSE06 missed the measured gap by 0.3 eV on average, and was up to about 1 eV too narrow in ionic ones.", "The remaining notes are on the crystal's structure and ground state.", "The gap in r²SCAN is typically 20 to 30% too narrow, by our tests."], "structure": {"cell": {"a": 7.922, "b": 12.763, "c": 7.209, "beta": 114.61}, "sites": [["Cs", "4e", 0.019, 0.1509, 0.4369], ["Cs", "4e", 0.2258, 0.0625, 0.0144], ["Cs", "4e", 0.4266, 0.6959, 0.6317], ["Al", "4e", 0.3592, 0.5446, 0.0138], ["O", "4e", 0.1731, 0.5994, 0.8032], ["O", "4e", 0.3346, 0.5614, 0.2421], ["O", "4e", 0.4142, 0.0892, 0.4678]], "relaxed_in": "r²SCAN", "starting_structure": "a calculated one from the Materials Project"}, "values": {"refractive_index_at_long_wavelengths": 1.75, "electronic_permittivity": 3.07, "refractive_index_at_589_nm": 1.78, "refractive_index_at_589_nm_by_polarisation": {"at 55° from c": 1.77, "along b": 1.78, "at 31° from a": 1.8}, "birefringence_at_long_wavelengths": 0.031, "birefringence_at_589_nm": 0.037, "abbe_number": 31, "onset_of_direct_absorption_at_1_per_μm_eV": 4.24, "onset_above_band_gap_eV": 0.47, "onset_of_direct_absorption_at_10_per_μm_eV": 4.7, "direct_absorption_at_589_nm_per_μm": 0, "efficiency_of_an_ideal_solar_cell_0.5_μm_thick_by_direct_absorption_percent": 0.1}, "ground_state": {"method": "r²SCAN", "program": "our DFT code", "energy_above_hull_meV_per_atom": 0, "magnetic_order": "none"}, "notes_on_the_results": {"notes": ["Every transition is moved up by 0.80 eV, which makes the least direct gap 3.77 eV, as in HSE06. That is also its band gap.", "The transition across r²SCAN's least direct gap, at Γ, is weak: its Kane energy 2|p|²/m is 0.21 eV, as a mean over polarisations. That is summed over the 2 transitions within about 0.03 eV of the lowest. The first transition at that point whose mean Kane energy is 1 eV or more lies 2.76 eV higher.", "Direct absorption that is under 1 per μm, but can still matter in a thick piece, begins at the least direct gap of 3.77 eV.", "Some polarisation reaches 1 per μm at 3.93 eV, and at 4.35 eV all of them do, a spread of 0.41 eV. The first polarisation lies nearly perpendicular to the ab plane and the last along b, 90° apart.", "Up to 11 eV, the mean ε₂, smoothed, has a peak of 2.5 at 7.3 eV.", "The remaining notes are on the crystal's structure and ground state.", "An estimate puts this formula's other structure higher. It rests on a stored DFT result in ABINIT's r²SCAN, shifted by a fit to the scale of our DFT code's r²SCAN. Only the shift depends on a structure that a learned potential relaxed."]}, "run_times": {"this_property": ["Our DFT code, HSE06 single point with band energies (28 atoms, 18 k-points, bands at 6 k-points): 46 s on 32 vCPUs (AMD EPYC).", "Our DFT code, r²SCAN single point with independent-particle optics, 2 runs (28 atoms, 32 k-points): 18 s (1 k-point for the optics, 55 empty bands) and 7.6 min (122 empty bands) on 16 vCPUs (AMD EPYC).", "Together these used 2.5 vCPU-hours."]}}